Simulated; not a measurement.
{"step": "Ru(acac)3* → Ru(CH3C(O)CHC(CH2)O)(acac)2* + H*", "covered_by": "CO*, 10 in the cell, or 5.9 a nm²", "abbreviations": {"acac": "acetylacetonate, C5H7O2"}, "face": "Ru(10-15)", "about": "Part of a network of reactions for the thermal atomic layer deposition of Ru on itself. The slab was cut from the crystal at rev-vdW-DF2's lattice (a = 2.711, c = 4.276 Å), and is 7.2 Å thick, with its lowest 50% of atoms held. It has narrow (0001) terraces, between steps of both close-packed sorts. In rev-vdW-DF2's tests of this slab with Cl, CO and an adatom, a finer k-mesh than the energies' moved an energy of adsorption by up to 0.01 eV (0.6%), a wider cell (where the site was the same) by 0.01 eV (0.6%), and more held layers by 0.13 eV (7.0%), where the percentages are of those energies' mean size.", "method": "Plane-wave PAW DFT in our DFT code. rev-vdW-DF2 made the structures and vibrations, from starts that learned potentials proposed, and r²SCAN+rVV10, optB88-vdW and RPBE are single points on those structures. optB88-vdW is close kin to rev-vdW-DF2, so their agreement shows little. RPBE has no dispersion, so it binds large fragments too weakly, to the slab and to each other. A star marks what is adsorbed. Energies are electronic, with no zero-point energy unless they say so. PET-MAD ran with D3 dispersion. The slab is Ru100, with its lowest 50 atoms held, in a cell of 1.69 nm² by 27.5 Å, with a dipole correction. Its k-mesh is 2×2 shifted for structures and 2×2 shifted for energies, which are extrapolated from a Gaussian smearing of 0.2 eV. Each energy had a search for lower electronic states. rev-vdW-DF2's also tested for a magnet, and the other methods have spin only where it found one. In a bond or a structure the slab's atoms are marked (s) and the layer's (l), and z is from the slab's highest atom under the layer alone. Atoms count as bonded within 1.22 times the sum of their covalent radii plus 0.1 Å, and hollows of different stacking aren't told apart. Wavenumbers are with the slab held still, so by the reduced mass the stretch of a bond to one of its atoms is too low, by up to about half where that atom is much the lighter. The layer is held still too, so the stretch of a heavy atom's bond to one of its light atoms can be several times too low. The layer's copies are spectators, and whatever the equation names is added to them. Every structure has that same count, which stay whole on the slab but are arranged anew, and its energy is taken against the layer alone, as its own search arranged it, which needn't be the lowest way. What is added can squeeze the spectators into the rest of a small cell, which can cost more than on a wide face at this coverage. Only a metal atom that is added, bare or in a complex, may bond to spectators, and not if one of its ligands is their like. Any other bond to one counts as another species, and so as another step. Whether such a layer would form, or last at a process's temperature, isn't tested here. Each reactant and product is at its lowest found, in a cell of its own with the whole layer. But Ru(acac)3* was sought by landing the free molecule, so a lower form may lie behind a barrier. A path may pass through such a form, and the values still count from the given one.", "the_layer_alone_in_rev-vdW-DF2": {"copies_by_their_bonds": {"C to 2 Ru": 10}}, "search": "The learned potential PET-MAD began 18 scans and 40 guesses with the bonds half made, tried tops in 96 further arrangements of the spectators, and refined the lowest. DFT tried 3 of its lowest paths, and a lower one may exist. Moves between sites, of the spectators too, are taken to be faster than the step.", "known_errors": ["Against 15 barriers of small molecules on Ru, Rh, Ir and NiAl, derived from measurements (three are those of functionals that match molecular beams, one of them RPBE), the mean absolute error was 0.41 eV (46% of the mean size) in rev-vdW-DF2, 0.50 (55%) in r²SCAN+rVV10, 0.35 (39%) in optB88-vdW and 0.16 (18%) in RPBE. On average rev-vdW-DF2 put the 7 from the gas 0.56 eV (77%) too low, the 5 splittings on the surface 0.29 eV (31%) too low and the 3 recombinations 0.28 eV (22%) too high. In rev-vdW-DF2, 29 differences between them of over 0.2 eV (0.87 on average) were 58% off, and 86% had the right sign. So rev-vdW-DF2 missed our pass mark (0.2 eV and 25%, with differences under 50% off and 85% right in sign). RPBE met it. Trends between faces are barely tested. No measured case had a halogen, a precursor or a large ligand, or was on Mo or a silicide.", "In all 26 whole reactions that were checked against tabulated enthalpies (of metal halides, carbonyls and RuO₄), all four methods put the way from the gaseous precursor to the film too far uphill, by a mean 1.6 to 1.9 eV a molecule (47% to 57% of the mean size). Their spread doesn't show this error, and how it's shared among the steps is unknown.", "That check is of clean faces. Among spectators only two values were checked, water's binding among O on Ru and CO's barrier to burning among O on Rh (with 0.44 of a layer, against the measured 0.5), and the mean absolute error was 0.18 eV (20% of the mean size) in rev-vdW-DF2, 0.33 (37%) in r²SCAN+rVV10, 0.18 (21%) in optB88-vdW and 0.27 (30%) in RPBE. These are too few for a pass.", "A lower arrangement may exist. A fragment that is no step's reactant has seldom had such a start.", "Of 161 random states and tops on covered faces, a search twice as long from another seed found one lower by over 0.1 eV for 29 (18%), by 1.12 eV at most, and only a higher one for 25. It found one for 1 of the 2 that had none.", "In 14 random cases with no spin in the narrower cells, VASP's r²SCAN+rVV10 gave the saddles' heights over their two ends within 0.008 eV of this program's on average (1.0% of their mean size), and 0.04 eV at worst."], "outcome": "The top is a saddle that was converged on DFT's forces, with a negative curvature along its mode. DFT relaxations from its two sides gave the structures before and after it. Those could stop at 0.05 eV/Å, so either may be a shelf and no true minimum.", "top_above_the_reactants_eV": {"covered": {"rev-vdW-DF2": 0.0, "r²SCAN+rVV10": 0.0}, "clean": {"rev-vdW-DF2": 0.45, "r²SCAN+rVV10": 0.45, "optB88-vdW": 0.56, "RPBE": 0.73}}, "top_above_the_free_molecule_eV": {"covered": {"rev-vdW-DF2": -4.14, "r²SCAN+rVV10": -5.19, "optB88-vdW": -4.05, "RPBE": 2.44, "range": "7.63 eV, 193% of their mean size (1.14 eV without RPBE)", "signs": "differ, but only by RPBE's"}, "clean": {"rev-vdW-DF2": -5.15, "r²SCAN+rVV10": -5.98, "optB88-vdW": -5.07, "RPBE": -0.71}}, "rise_of_the_top_from_the_clean_face_eV": {"rev-vdW-DF2": 1.01, "r²SCAN+rVV10": 0.79, "optB88-vdW": 1.02, "RPBE": 3.15, "range": "2.36 eV, 158% of their mean size (0.23 eV without RPBE)", "signs": "agree"}, "rates": {"about": "By transition-state theory, at kT/h over the highest in free energy of the top and the two sides, with no tunnelling, diffusion or count of equivalent paths. Where two fragments meet, a constant is per site, and is to be multiplied by both coverages. The adsorbate's atoms vibrate harmonically on a rigid slab, with imaginary modes and those under 50 cm⁻¹ raised to that, which understates the entropy of what is loosely bound. They leave out the layer's own vibrations and the entropy of its arrangements. The products apart have no energy here, so no rise to them is counted.", "°C": [200, 300, 400], "forward": "In every method its free energy only falls, so it's at the theory's ceiling of kT/h, about 1e13 per s.", "from_the_gas": {"about": "Of an ideal gas that is trapped at every collision, and then either leaves or takes this step, on 15 sites a nm². It assumes a free way to where the path begins, which may be a ready hole in the layer, so the real chance may be orders of magnitude lower.", "collisions_per_site_and_s_at_10_Pa": [4000.0, 3700.0, 3400.0], "log10_chance_per_collision_if_the_way_in_is_free": {"rev-vdW-DF2": [0.0, 0.0, 0.0], "r²SCAN+rVV10": [0.0, 0.0, 0.0], "optB88-vdW": [0.0, 0.0, 0.0], "RPBE": [-36.6, -32.1, -28.9], "range": [36.6, 32.1, 28.9], "range_without_RPBE": [0.0, 0.0, 0.0]}}}, "in_rev-vdW-DF2": {"apart": {"Ru(acac)3*": "Ru to 3 Ru; O to 1 Ru (×5); C to 1 Ru (×6); H to 1 Ru", "H*": "H to 3 Ru"}, "along_the_path": {"before": {"eV_against_the_top_on_the_structures_mesh": 0.0, "parting_C25–H27_Å": 1.25, "bonded": "Ru to 3 Ru; O to 1 Ru (×5); C to 1 Ru (×6); H to 1 Ru"}, "top": {"eV_against_the_top_on_the_structures_mesh": 0.0, "parting_C25–H27_Å": 1.35, "bonded": "Ru to 3 Ru; O to 1 Ru (×5); C to 1 Ru (×6); H to 1 Ru"}, "after": {"eV_against_the_top_on_the_structures_mesh": -0.18, "parting_C25–H27_Å": 1.98, "bonded": "Ru to 3 Ru; O to 1 Ru (×5); C to 1 Ru (×6); H to 2 Ru"}}, "at_the_top": {"bonds_to_the_slab_Å": {"Ru1–Ru(s)": [2.56, 2.89, 3.08], "O15–Ru(s)": [2.08], "C20–Ru(s)": [2.35], "O21–Ru(s)": [2.18], "C22–Ru(s)": [2.21], "C24–Ru(s)": [2.32], "C25–Ru(s)": [2.33], "H27–Ru(s)": [1.8], "O29–Ru(s)": [2.11], "O35–Ru(s)": [2.12], "C36–Ru(s)": [2.16], "C38–Ru(s)": [2.27], "O43–Ru(s)": [2.04]}, "own_bonds_Å": {"C2–C6": 1.51, "Ru1–O7": 2.05, "C6–O7": 1.29, "C6–C8": 1.41, "C8–C10": 1.4, "C10–C11": 1.49, "Ru1–O15": 2.04, "C10–O15": 1.31, "C16–C20": 1.5, "Ru1–O21": 2.04, "C20–O21": 1.38, "C20–C22": 1.42, "C22–C24": 1.44, "C24–C25": 1.46, "C25–H27": 1.35, "Ru1–O29": 2.08, "C24–O29": 1.37, "C30–C34": 1.5, "C34–O35": 1.25, "C34–C36": 1.46, "C36–C38": 1.45, "C38–C39": 1.5, "Ru1–O43": 2.16, "C38–O43": 1.39}, "bader_charge_e": -0.84, "bader_charges_e": {"Ru1": 1.14, "C2": 0.02, "C6": 0.74, "O7": -1.07, "C8": -0.02, "C10": 0.66, "C11": 0.02, "O15": -1.09, "C16": 0.03, "C20": 0.46, "O21": -1.02, "C22": -0.09, "C24": 0.47, "C25": -0.09, "O29": -1.03, "C30": 0.01, "C34": 0.88, "O35": -1.09, "C36": -0.14, "C38": 0.43, "C39": 0.05, "O43": -0.99}, "work_function_eV": {"the_layer_alone": 6.59, "with_it": 4.21}, "wavenumbers_cm-1": "383i 47 49 63 72 85 98 104 113 125 127 136 153 171 180 184 191 196 203 215 231 237 241 247 253 265 269 276 279 290 297 315 339 343 384 396 416 433 439 457 481 492 495 510 515 519 552 565 596 605 621 632 637 673 717 776 783 818 850 859 875 912 918 926 944 963 980 993 994 996 997 1006 1007 1012 1015 1090 1101 1116 1139 1185 1187 1227 1235 1261 1266 1284 1324 1334 1344 1347 1349 1352 1359 1396 1399 1401 1410 1413 1414 1419 1421 1422 1425 1433 1466 1483 1525 1548 1550 2893 2917 2924 2938 2951 2980 2994 3004 3017 3023 3032 3039 3046 3055 3055 3075 3077 3081 3120 3123", "to_the_nearest_spectators_Å": ["H31–O(l) 2.35", "H18–O(l) 2.53", "H27–C(l) 2.55"], "structure_Å": "Ru1 0.00 0.00 1.37; C2 -0.70 -0.26 5.63; H3 -0.65 0.47 6.45; H4 0.00 -1.09 5.85; H5 -1.71 -0.69 5.58; C6 -0.34 0.36 4.31; O7 -0.45 -0.45 3.31; C8 0.07 1.70 4.25; H9 0.10 2.24 5.20; C10 0.42 2.44 3.12; C11 0.77 3.89 3.19; H12 1.79 4.06 2.80; H13 0.70 4.27 4.22; H14 0.08 4.46 2.55; O15 0.44 1.92 1.92; C16 -3.81 0.36 2.68; H17 -4.12 1.35 2.33; H18 -4.71 -0.23 2.92; H19 -3.24 0.52 3.61; C20 -2.91 -0.35 1.71; O21 -1.97 0.47 1.14; C22 -2.79 -1.75 1.86; H23 -3.51 -2.22 2.54; C24 -1.66 -2.57 1.50; C25 -1.54 -3.94 2.00; H26 -2.30 -4.23 2.72; H27 -1.58 -4.96 1.11; H28 -0.52 -4.22 2.28; O29 -0.54 -1.97 0.99; C30 5.68 -0.58 3.44; H31 5.85 0.48 3.64; H32 6.66 -1.07 3.35; H33 5.12 -1.06 4.25; C34 4.97 -0.74 2.13; O35 5.23 0.04 1.20; C36 4.02 -1.85 2.02; H37 4.33 -2.70 2.64; C38 2.58 -1.68 2.04; C39 1.80 -2.56 2.97; H40 1.81 -2.09 3.97; H41 2.26 -3.56 3.04; H42 0.76 -2.66 2.66; O43 2.06 -0.40 1.88; Ru(s) 0.14 0.43 -1.68; Ru(s) 0.71 2.40 -0.08; Ru(s) 2.07 -0.15 -0.14; Ru(s) -3.74 -1.57 -0.12; Ru(s) -2.47 0.55 -0.99; Ru(s) -2.38 -4.00 -0.17; Ru(s) -1.16 -1.83 -1.02; Ru(s) 4.67 -0.18 -0.84; Ru(s) 3.36 -2.40 0.04; O(l) 7.49 1.55 2.35; O(l) -5.75 -1.20 0.82; C(l) -0.26 -7.13 1.39"}}, "notes": ["In RPBE the reactant lies above the free molecule at this structure, so barriers and rates from that state mean little there."], "doubts": ["The barrier to getting through the layer from the gas has no estimate here, and may be what limits this step."], "run_times": ["a search for a fragment's layers with the learned potential PET-MAD (170 atoms): 7,143 s on 16 vCPUs (AMD EPYC).", "anneals by molecular dynamics, and relaxations with a learned potential, and not DFT (120 atoms): 60 s on one shared H100.", "relaxations with a learned potential, and not DFT (120 atoms): 2 s on one shared H100.", "rev-vdW-DF2 relaxation of a slab in our DFT code, 4 runs (120 atoms): 551 to 918 s each on 16 vCPUs (AMD EPYC, Intel Xeon).", "rev-vdW-DF2 single point on a slab in our DFT code, with a search for lower electronic states, 4 runs (120 to 163 atoms): 62 to 1,564 s each on 16 vCPUs (AMD EPYC, Intel Xeon).", "a search for a fragment's poses with the learned potential PET-MAD (143 atoms): 3,993 s on 16 vCPUs (Intel Xeon).", "a search for a step's saddles with the learned potential PET-MAD, 2 runs (143 to 163 atoms): 2,333 to 3,122 s each on 16 vCPUs (Intel Xeon).", "a search for a fragment's poses among spectators with the learned potential PET-MAD (163 atoms): 2,916 s on 16 vCPUs (Intel Xeon).", "rev-vdW-DF2 search for a saddle and its ends in our DFT code, with the learned potential PET-MAD choosing the steps (163 atoms): 2,858 s on 16 vCPUs (Intel Xeon).", "r²SCAN+rVV10 single point on a slab in our DFT code, with a search for lower electronic states, 2 runs (120 to 163 atoms): 427 to 522 s each on 16 vCPUs (Intel Xeon).", "optB88-vdW single point on a slab in our DFT code, with a search for lower electronic states, 2 runs (120 to 163 atoms): 111 to 140 s each on 16 vCPUs (AMD EPYC, Intel Xeon).", "RPBE single point on a slab in our DFT code, with a search for lower electronic states, 2 runs (120 to 163 atoms): 72 to 84 s each on 16 vCPUs (AMD EPYC, Intel Xeon).", "rev-vdW-DF2 force constants of an adsorbate by finite differences in our DFT code, 8 runs (163 atoms): 1,227 to 3,117 s each on 16 vCPUs (AMD EPYC, Intel Xeon)."]}